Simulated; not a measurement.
{"formula": "Ba2Sr2Au", "space_group": "P4/mmm", "property": "plasma frequency and Fermi velocity", "method": {"name": "r²SCAN", "program": "The DFT code and BoltzTraP2 26.3.1", "known_error": "In our tests on 28 metals, its plasma frequencies missed the measured ones by 13% in the median and were mostly too high, most of all in the magnets Fe and FeSn, at 1.7 and 2.6 times the measured."}, "notes": ["BoltzTraP2 interpolated the bands from 210 irreducible k-points. The sums over the Fermi surface are at 300 K, without spin–orbit coupling. The plasma frequency is Drude's, unscreened. All electrons are taken to have one mean free path λ, which isn't calculated. Correlations that make electrons heavier are left out."], "values": {"plasma_frequency_eV": 2.31, "rms_fermi_velocity_1e5_m_per_s": 3.5, "resistivity_times_mean_free_path_1e-16_ohm_m2": 34.7, "lowest_plasma_frequency_eV": 2.21, "highest_plasma_frequency_eV": 2.49, "resistivity_times_mean_free_path_along_best_axis_1e-16_ohm_m2": 27.6, "resistivity_times_mean_free_path_along_worst_axis_1e-16_ohm_m2": 39.8}, "structure": {"cell": {"a": 6.298, "c": 6.476}, "sites": [["Ba", "1a", 0, 0, 0], ["Ba", "1c", 0.5, 0.5, 0], ["Sr", "2e", 0, 0.5, 0.5], ["Au", "1b", 0, 0, 0.5]], "relaxed_in": "r²SCAN", "starting_structure": "a calculated one from the Alexandria database"}, "ground_state": {"method": "r²SCAN", "program": "dft", "energy_above_hull_meV_per_atom": 14, "magnetic_order": "none"}, "notes_on_the_results": {"notes": ["The plasma frequency is 2.21 eV in the ab plane and 2.49 along c, with a root mean square of 2.31. On their own k-mesh, these sums have 0.86 states per eV and atom at the Fermi level.", "The resistivity times λ is 39.8 × 10⁻¹⁶ Ω m² in the ab plane and 27.6 along c, with a harmonic mean of 34.7."]}, "run_times": {"this_property": ["r²SCAN single point with band energies, 2 runs (5 atoms, 192 k-points): 14 s (bands at 42 k-points) and 16 s (bands at 90 k-points) on 4 vCPUs (AMD EPYC).", "r²SCAN single point with band energies, 3 runs (5 atoms, 192 k-points): from 7 s (bands at 210 k-points) to 11 s (bands at 320 k-points) on 16 vCPUs (AMD EPYC), summing to 28 s.", "BoltzTraP2, band interpolation and Boltzmann transport, 3 runs (5 atoms, 4 bands): from 2 s (42 irreducible k-points) to 3 s (210 irreducible k-points) on 4 vCPUs (Intel Xeon), summing to 7 s.", "Together these used 9.9 vCPU-minutes."]}}